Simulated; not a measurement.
{"formula": "Nb4Cr2Ga3C3", "space_group": "C2/c", "property": "relaxed structure and formation energy", "method": {"name": "r²SCAN", "program": "dft", "known_error": "On magnetic metals in our tests, it missed measured formation enthalpies by 0.08 eV per atom and volumes by 2% on average. Its competing phases and elements may have used any of our builds. Put on one zero, their energies agreed within 0.13 meV per atom in nine of ten, but about one magnetic run in fifty ended in another state."}, "notes": ["A learned potential took the relaxation's first steps, and DFT finished it. No distortion of lower symmetry was looked for, except any that an order of spins or orbitals brings, so the crystal may be unstable against one.", "In our tests the cohesive energies of 22 transition metals missed by 0.4 eV per atom on average, and a compound carries its elements' errors in proportion.", "The states at the Fermi level are averaged over about 0.1 eV.", "A label such as Nb1 counts that element's sites, in the structure's order.", "The formation energy is relative to bcc Nb, antiferromagnetic bcc Cr, α-Ga and graphite.", "Our list of phases has no other structure of this formula, so none was compared.", "r²SCAN puts the magnetic metals Cr, Fe and Co too low in energy beside many of their compounds, so one that has been made can seem unstable, most of all where that element is among its competing phases. In our tests, the formation energies of CoSb, Co₂P, Zr₂Co, HfCo₂, FeGe, FeSi and Cr₃Si lay about 0.1 to 0.2 eV per atom above measured ones, but those of Pt's alloys with Cr or Fe (CrPt₃, FePt, FePt₃ and Fe₃Pt) lay about as far below.", "r²SCAN can give a metal moments that are too large, or that the real one lacks, and can choose the wrong order."], "caution": "Some of these results are doubtful; see the notes after them.", "values": {"formation_energy_eV_per_atom": -0.416, "energy_above_hull_meV_per_atom": 65, "cohesive_energy_eV_per_atom": 5.76, "band_gap_eV": 0.0, "states_at_fermi_level_per_eV_per_atom": 0.31, "unenhanced_sommerfeld_coefficient_mJ_per_K2_per_mol_of_atoms": 0.72, "density_g_per_cm3": 7.35, "volume_Å3_per_atom": 13.57, "magnetic_order": "antiferromagnetic", "kind_of_order_is_decided_in_this_method": true, "net_moment_μB_per_formula_unit": 0.0, "dimensions_of_bonding": 3, "is_polar": false, "nearest_neighbours_Å": {"Cr–C": 2.08, "Nb–C": 2.14, "Cr–Ga": 2.68}, "neighbours": {"Nb1 and Nb2": "3 C at 2.14 to 2.18 Å, 3 Ga at 2.79 to 2.80 Å, 4 Cr at 2.89 to 3.12 Å and 5 Nb at 2.98 to 3.12 Å", "Cr": "3 C (2 at 2.08 and 1 at 2.11 Å), 3 Ga (2 at 2.68 and 1 at 2.69 Å), 1 Cr at 2.81 Å and 8 Nb (2 at 2.89, 2 at 3.09 and 4 at 3.12 Å)", "Ga1 and Ga2": "2 Cr at 2.68 to 2.69 Å, 6 Ga (2 at 2.77 to 2.78 and 4 at 3.28 to 3.29 Å) and 4 Nb at 2.79 to 2.80 Å", "C1": "2 Cr at 2.11 Å and 4 Nb at 2.15 Å [CCr₂Nb₄ octahedron, angles 86 to 94°]", "C2": "2 Cr at 2.08 Å and 4 Nb (2 at 2.14 and 2 at 2.18 Å) [CCr₂Nb₄ octahedron, angles 85 to 94°]"}, "lowest_mixture_of_other_formulas": [{"formula": "Nb4GaC3", "space_group": "P6_3/mmc", "share_of_atoms": 0.667, "formation_energy_eV_per_atom": -0.659, "structure_is_by_analogy": true}, {"formula": "CrGa", "space_group": "P4/mmm", "share_of_atoms": 0.333, "formation_energy_eV_per_atom": -0.126, "structure_is_by_analogy": true}], "energy_above_that_mixture_meV_per_atom": 65}, "structure": {"cell": {"a": 9.329, "b": 5.385, "c": 13.333, "beta": 103.53}, "sites": [["Nb", "8f", 0.1134, 0.0855, 0.0916], ["Nb", "8f", 0.2206, 0.083, 0.4085], ["Cr", "8f", 0.0546, 0.4172, 0.916], ["Ga", "4e", 0, 0.882, 0.25], ["Ga", "8f", 0.1486, 0.4348, 0.2504], ["C", "4c", 0.25, 0.25, 0], ["C", "8f", 0.0819, 0.2539, 0.5001]], "relaxed_in": "r²SCAN", "before_relaxation": {"source": "a calculated one from the Open Quantum Materials Database", "space_group": "C2/c", "cell": {"a": 9.312, "b": 5.375, "c": 13.325, "beta": 103.56}, "sites": [["Nb", "8f", 0.115, 0.0835, 0.0932], ["Nb", "8f", 0.2186, 0.0824, 0.4069], ["Cr", "8f", 0.0562, 0.4178, 0.9219], ["Ga", "4e", 0, 0.8732, 0.25], ["Ga", "8f", 0.146, 0.4363, 0.2499], ["C", "4c", 0.25, 0.25, 0], ["C", "8f", 0.0803, 0.2588, 0.5]]}}, "notes_on_the_results": {"notes": ["The hull is built from a list of measured and predicted phases of these elements, in the same method. Most of those were relaxed by a learned potential and then loosely by DFT, which in a few left the potential's cell as it was. Where a further search of such a phase's structure and magnetic order ended lower and lowers the hull, that result counts.", "Through its 3 C, each Nb shares edges with 2 Nb and 1 Cr, and corners with 5 Nb (Nb–C–Nb 92 to 180°) and 4 Cr. Through its 3 C, Cr shares edges with 2 Nb and 1 Cr, and corners with 8 Nb and 1 Cr (Cr–C–Cr 180°). That count leaves out Ga.", "Against the structure on which the magnetic orders were first compared, the lowest one's relaxation strains the crystal by up to 1.5% and shifts atoms by up to 0.04 Å."]}, "run_times": {"relaxation_and_ground_state": ["The learned potential PET-OMat, first guess at the structure, which DFT may not use (24 atoms): 16 s on 4 vCPUs (AMD EPYC).", "r²SCAN single point, 17 runs: from 12 s (24 atoms, 180 k-points, light settings) to 2.6 min (48 atoms, 96 k-points, spin-polarised, light settings) on 16 vCPUs, summing to 21 min.", "r²SCAN relaxation, 3 runs (24 atoms, 6 steps): from 39 s (120 k-points) to 97 s (144 k-points, spin-polarised) on 16 vCPUs (Intel Xeon), summing to 3.7 min.", "r²SCAN single point with band energies (24 atoms, 288 k-points, bands at 219 k-points, spin-polarised): 3.4 min on 16 vCPUs (Intel Xeon).", "Together these used 7.4 vCPU-hours."]}}